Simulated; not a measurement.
{"formula": "CaPd4Sn2", "space_group": "I4/mcm", "property": "relaxed structure and formation energy", "method": {"name": "r²SCAN", "program": "dft", "known_error": "On alloys and other crystals with few anions or none in our tests, it missed measured formation enthalpies by 0.05 eV per atom and volumes by 1.5% on average. Its competing phases and elements may have used any of our builds. Put on one zero, their energies agreed within 0.13 meV per atom in nine of ten, but about one magnetic run in fifty ended in another state."}, "notes": ["A learned potential took the relaxation's first steps, and DFT finished it. No distortion of lower symmetry was looked for, except any that an order of spins or orbitals brings, so the crystal may be unstable against one.", "The values with spin–orbit coupling rest on a further run, with no atom moved. All the others leave it out.", "The hull is built from a list of measured and predicted phases of these elements, in the same method. Most of those were relaxed by a learned potential and then loosely by DFT, which in a few left the potential's cell as it was.", "In our tests the cohesive energies of 22 transition metals missed by 0.4 eV per atom on average, and a compound carries its elements' errors in proportion.", "The states at the Fermi level are averaged over about 0.1 eV.", "The formation energy is relative to fcc Ca, fcc Pd (ferromagnetic in r²SCAN, unlike the real metal; the moments lower that metal by about 10 meV per Pd atom) and grey Sn.", "Our list of phases has no other structure of this formula, so none was compared.", "r²SCAN puts grey tin, the reference for Sn, about 0.1 eV per atom too far below white tin, the metal (against the real difference in Mehl et al., arXiv:2010.07168). So a metal's formation energy can be about 0.1 eV too high for each Sn atom, as our fit to measured intermetallics also finds, with a wide scatter. That changes its energy above the hull only where elemental Sn is a competing phase."], "values": {"formation_energy_eV_per_atom": -0.673, "energy_above_hull_meV_per_atom": 0, "cohesive_energy_eV_per_atom": 4.25, "band_gap_eV": 0.0, "states_at_fermi_level_per_eV_per_atom": 0.35, "unenhanced_sommerfeld_coefficient_mJ_per_K2_per_mol_of_atoms": 0.84, "density_g_per_cm3": 8.52, "volume_Å3_per_atom": 19.58, "magnetic_order": "none", "formation_energy_with_spin_orbit_eV_per_atom": -0.668, "band_gap_with_spin_orbit_eV": 0.0, "states_at_fermi_level_with_spin_orbit_per_eV_per_atom": 0.36, "dimensions_of_bonding": 3, "is_polar": false, "nearest_neighbours_Å": {"Pd–Sn": 2.66, "Ca–Pd": 3.14}, "neighbours": {"Ca": "8 Pd at 3.14 Å and 8 Sn at 3.71 Å", "Pd": "4 Sn (1 at 2.66, 2 at 2.76 and 1 at 2.91 Å), 4 Pd (2 at 2.78, 1 at 2.79 and 1 at 2.80 Å) and 2 Ca at 3.14 Å", "Sn": "8 Pd (2 at 2.66, 4 at 2.76 and 2 at 2.91 Å), 1 Sn at 3.44 Å and 4 Ca at 3.71 Å"}, "lowest_mixture_of_other_formulas": [{"formula": "CaPd3Sn2", "space_group": "Pnma", "share_of_atoms": 0.514, "formation_energy_eV_per_atom": -0.701, "structure_is_by_analogy": true}, {"formula": "Ca2Pd9Sn3", "space_group": "Cmcm", "share_of_atoms": 0.4, "formation_energy_eV_per_atom": -0.657, "structure_is_by_analogy": true}, {"formula": "Pd2Sn", "space_group": "Pnma", "share_of_atoms": 0.086, "formation_energy_eV_per_atom": -0.528, "structure_is_from": "the Materials Project"}], "energy_above_that_mixture_meV_per_atom": -4}, "structure": {"cell": {"a": 7.972, "c": 8.627}, "sites": [["Ca", "4a", 0, 0, 0.25], ["Pd", "16l", 0.1462, 0.6462, 0.1624], ["Sn", "8h", 0.3473, 0.8473, 0]], "relaxed_in": "r²SCAN", "before_relaxation": {"source": "a guess, made by putting other elements into another crystal's structure, and relaxing or resizing it with learned potentials", "space_group": "I4/mcm", "cell": {"a": 8.02, "c": 8.536}, "sites": [["Ca", "4a", 0, 0, 0.25], ["Pd", "16l", 0.1467, 0.6467, 0.1625], ["Sn", "8h", 0.3487, 0.8487, 0]]}}, "notes_on_the_results": {"notes": ["The relaxed crystal is itself among the listed phases, one built by analogy with a form of CaNi₄Sn₂.", "No lower state came from starting with parallel spins."]}, "run_times": {"relaxation_and_ground_state": ["The learned potential PET-MAD, first guess at the structure, which DFT may not use (14 atoms): 12 s on 4 vCPUs (Intel Xeon).", "r²SCAN single point, 5 runs (14 atoms): from 19 s (5×5×5 k-mesh, light settings) to 45 s (7×7×7 k-mesh) on 4 vCPUs (Intel Xeon), summing to 2.6 min.", "r²SCAN relaxation (14 atoms, 192 k-points, 5 steps): 18 s on 16 vCPUs (Intel Xeon).", "r²SCAN single point with band energies (14 atoms, 192 k-points, bands at 89 k-points): 29 s on 16 vCPUs (Intel Xeon).", "r²SCAN single point with density of states (14 atoms, 4×4×4 k-mesh, 8×8×8 k-mesh for the density of states): 32 s on 4 vCPUs (Intel Xeon).", "r²SCAN+SOC single point with density of states (14 atoms, 4×4×4 k-mesh, 8×8×8 k-mesh for the density of states): 42 s on 16 vCPUs (Intel Xeon).", "Together these used 37 vCPU-minutes."]}}